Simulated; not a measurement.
{"material": "CaGe₂ on 6H-SiC(0001)", "family": "contacts to silicon carbide", "design": {"semiconductor": "6H-SiC", "face": "(0001)", "contact": "CaGe2"}, "name": "CaGe₂ on 6H-SiC(0001)", "semiconductor": "6H-SiC", "semiconductor_face": "(0001)", "contact": "CaGe2", "contact_structure": "CaSi₂ type", "contact_space_group": "R-3m", "spin": "none, so any magnetic order is left out", "terminating_element": null, "segregated_element": null, "method": "Periodic cells of alternating semiconductor and contact, each with two interfaces and its own orientation of the contact, which takes the strain. The learned potential PET-MAD chose each cell's endings and arrangement. Our DFT code then relaxed all but the semiconductor's middle in r²SCAN (PAW, 480 eV). A barrier joins r²SCAN's Fermi level to the bulk's HSE06 band edges through the electrostatic potential in that middle, with spin–orbit coupling in the valence edge. It is the named face's, and the interface energy is the mean of that face's and the opposite one's. The interface energy is against the bulk semiconductor and the strained contact, whose strain energy is the learned potential's, at the chemical potentials given, which are in the middle of any range that is left free, and against the pure element for any added atoms. That with no reservoir has each cell at the potentials that favour it least, of those that the two crystals allow. A relaxation has settled once its forces are under 0.12 eV/Å and the next step promises under 0.03 eV, or once they are under 0.35 eV/Å and two steps have gained under 0.03 eV.", "check_against_measurements": {"summary": "This method failed its comparison with measurements on such contacts. Against 8 published barriers of cleanly laid or reacted contacts on bare 6H-SiC, it was 0.39 eV off (root mean square), and 0.18 eV too high on average. Seven more, on oxygen-covered 3C-SiC, were 0.71 eV too low. Over all 15, the difference between two contacts was 0.51 eV off, which is worse than the 0.41 eV of predicting none, and had the right sign in only 12 of 23 pairs that differ by 0.2 eV or more. Most compounds, and interface energies, are unchecked. The calculated gaps are 0.11 to 0.14 eV under the measured ones in Hara's thesis (Kyoto University). So these values are this method's, and aren't known to be a real contact's.", "properties": {}}, "notes": ["with one cell, the barrier is that of the arrangement found, and another search could give a different one", "on this polar face the barrier is rough, as the potential's slope in the semiconductor's middle is followed in a straight line to the face", "every interface is clean and at 0 K; the search lets the outer 3 to 4 Å of each crystal mix, which for a reactive metal can take up most or all of the contact, as that may be only 11 Å thick", "the search is short and can miss the lowest arrangement, and the barriers have no image lowering or band bending", "the k-mesh is shifted to leave out the zone's centre, so states at a band's very edge aren't sampled; a negative barrier means that the Fermi level lies in the band, and its size is rough", "VASP supplied the band edges' small steps from the k-mesh to the true extrema, and the spin–orbit shift", "the search could add or remove outer atoms, so the element that meets the contact needn't be the one that usually ends this face"], "electron_barrier_eV": 1.11, "hole_barrier_eV": 1.79, "hse06_band_gap_eV": 2.91, "interface_energy_J_per_m2": 1.44, "interface_energy_with_no_reservoir_J_per_m2": 1.72, "values_are": "means over the cells", "cells_without_a_result": 0, "barrier_standard_error_eV": 0.27, "barrier_standard_error_is": "from the 0.27 eV by which such a contact's cells usually scatter", "chemical_potentials_against_the_elements_eV": {"Si": -0.36, "C": -0.36, "Ca": -0.83, "Ge": -0.42}, "cells": [{"contact_face": "(0001)", "contact_strains_percent": [1.8, 1.8], "area_angstrom2": 57.4, "formula": "C63Ca13Ge22Si64", "electron_barrier_eV": 1.11, "hole_barrier_eV": 1.79, "interface_energy_J_per_m2": 1.44, "rough_electron_barrier_at_the_opposite_face_eV": 2.4, "k_mesh": [4, 4, 1], "largest_force_eV_per_angstrom": 0.051, "relaxation_settled": true, "thickest_mixed_layer_angstrom": 0.0, "contact_atoms": 35, "contact_atoms_over_3.6_angstrom_from_the_semiconductors": 23, "structure_from_the_learned_potential": {"lattice_angstrom": [[-1.538, 7.993, 0.0], [-6.153, -5.329, 0.0], [-0.009, 0.9, 37.683]], "species": ["Ge", "Ge", "Ge", "Ge", "Ge", "Ge", "Ge", "Ge", "Ca", "Ca", "Ca", "Ca", "Ca", "C", "C", "C", "C", "C", "C", "C", "Si", "Si", "Si", "Si", "Si", "Si", "Si", "C", "C", "C", "C", "C", "C", "C", "Si", "Si", "Si", "Si", "Si", "Si", "Si", "C", "C", "C", "C", "C", "C", "C", "Si", "Si", "Si", "Si", "Si", "Si", "Si", "C", "C", "C", "C", "C", "C", "C", "Si", "Si", "Si", "Si", "Si", "Si", "Si", "C", "C", "C", "C", "C", "C", "C", "Si", "Si", "Si", "Si", "Si", "Si", "Si", "C", "C", "C", "C", "C", "C", "C", "Si", "Si", "Si", "Si", "Si", "Si", "Si", "C", "C", "C", "C", "C", "C", "C", "Si", "Si", "Si", "Si", "Si", "Si", "Si", "C", "C", "C", "C", "C", "C", "C", "Si", "Si", "Si", "Si", "Si", "Si", "Si", "C", "C", "C", "C", "C", "C", "C", "Si", "Si", "Si", "Si", "Si", "Si", "Si", "Si", "Ge", "Ge", "Ge", "Ge", "Ge", "Ge", "Ca", "Ca", "Ca", "Ca", "Ge", "Ge", "Ge", "Ge", "Ge", "Ge", "Ge", "Ge", "Ca", "Ca", "Ca", "Ca"], "cartesian_positions_angstrom": [[-4.612, -0.892, -15.474], [-5.415, 3.069, -15.45], [-2.326, 5.816, -15.451], [-1.485, 1.765, -15.443], [-3.079, 3.55, -14.556], [-2.327, -0.405, -14.386], [-6.182, 0.848, -14.39], [-5.333, -3.114, -14.382], [-4.618, -0.886, -12.338], [-0.007, 0.001, -12.251], [-3.169, 5.444, -12.185], [-4.677, 2.531, -12.183], [-1.399, 2.686, -12.182], [-3.079, 3.551, -10.476], [-1.505, 0.913, -10.43], [-1.58, 6.234, -10.431], [-6.151, 3.509, -10.431], [-3.106, -1.765, -10.392], [-4.613, 0.857, -10.392], [-6.131, -1.759, -10.391], [-1.524, 4.464, -9.804], [-3.066, 1.748, -9.805], [-4.646, 4.442, -9.805], [-6.169, 1.727, -9.781], [-1.575, -0.853, -9.781], [-6.108, -3.542, -9.78], [-4.617, -0.889, -9.694], [-1.546, 4.443, -7.885], [-4.616, 4.433, -7.885], [-3.072, 1.779, -7.885], [-1.544, -0.881, -7.868], [-6.16, 1.768, -7.868], [-6.145, -3.554, -7.867], [-4.616, -0.889, -7.817], [-4.616, 2.658, -7.26], [-1.536, 2.667, -7.259], [-3.083, 5.33, -7.26], [-6.155, -5.33, -7.248], [-4.61, -2.674, -7.233], [-3.073, 0.009, -7.234], [-6.165, -0.001, -7.234], [-4.614, -2.668, -5.337], [-6.159, -0.0, -5.337], [-3.076, 0.003, -5.337], [-4.616, 2.664, -5.351], [-0.001, -0.0, -5.344], [-1.539, 2.665, -5.351], [-3.079, 5.328, -5.351], [-6.155, -3.553, -4.726], [-1.542, 4.439, -4.726], [-4.616, -0.888, -4.724], [-6.154, 1.777, -4.726], [-1.538, -0.889, -4.726], [-3.077, 1.779, -4.726], [-4.614, 4.439, -4.726], [-6.153, -3.553, -2.831], [-1.538, 4.441, -2.831], [-4.615, -0.888, -2.831], [-6.153, 1.776, -2.831], [-1.538, -0.888, -2.831], [-3.077, 1.776, -2.831], [-4.615, 4.441, -2.831], [-1.538, 0.888, -2.204], [-3.077, 3.553, -2.204], [-6.153, -1.776, -2.204], [-1.538, 6.217, -2.204], [-3.077, -1.776, -2.204], [-4.615, 0.888, -2.204], [-6.153, 3.553, -2.204], [-1.538, 0.888, -0.317], [-3.077, 3.553, -0.317], [-6.153, -1.776, -0.317], [-1.538, 6.217, -0.317], [-3.077, -1.776, -0.317], [-4.615, 0.888, -0.317], [-6.153, 3.553, -0.317], [-4.615, -2.664, 0.314], [-6.153, 0.0, 0.314], [-3.077, 0.0, 0.314], [-4.615, 2.664, 0.314], [0.0, 0.0, 0.314], [-1.538, 2.664, 0.314], [-3.077, 5.329, 0.314], [-4.615, -2.664, 2.206], [-6.153, 0.0, 2.206], [-3.077, 0.0, 2.206], [-4.615, 2.664, 2.206], [0.0, 0.0, 2.206], [-1.538, 2.664, 2.206], [-3.077, 5.329, 2.206], [-1.538, 0.888, 2.831], [-3.077, 3.553, 2.831], [-6.153, -1.776, 2.831], [-1.538, 6.217, 2.831], [-3.077, -1.776, 2.831], [-4.615, 0.888, 2.831], [-6.153, 3.553, 2.831], [-1.533, 0.886, 4.725], [-3.081, 3.551, 4.725], [-6.153, -1.77, 4.725], [-1.541, 6.219, 4.72], [-3.077, -1.776, 4.72], [-4.614, 0.886, 4.72], [-6.151, 3.556, 4.72], [-6.148, -3.546, 5.346], [-1.546, 4.443, 5.346], [-4.609, -0.889, 5.352], [-6.153, 1.777, 5.338], [-1.542, -0.892, 5.352], [-3.074, 1.77, 5.345], [-4.617, 4.447, 5.352], [-6.153, 1.778, 7.221], [-3.072, 1.768, 7.235], [-6.147, -3.542, 7.236], [-4.602, -0.89, 7.25], [-1.549, 4.443, 7.236], [-1.547, -0.897, 7.25], [-4.619, 4.456, 7.25], [-4.607, 2.673, 7.837], [-0.009, 0.005, 7.838], [-6.151, -0.009, 7.837], [-1.538, 2.666, 7.856], [-3.068, 0.001, 7.902], [-4.618, -2.656, 7.902], [-3.081, 5.324, 7.903], [-4.608, 2.679, 9.709], [-0.016, 0.003, 9.711], [-6.147, -0.013, 9.711], [-1.54, 2.667, 9.743], [-3.047, 0.006, 9.843], [-4.634, -2.639, 9.844], [-3.089, 5.303, 9.846], [-6.154, 1.778, 10.233], [-6.19, -3.573, 10.399], [-3.08, 1.821, 10.4], [-1.5, 4.423, 10.402], [-4.621, -0.832, 10.461], [-1.488, -0.907, 10.461], [-4.659, 4.41, 10.461], [-6.144, 1.774, 12.476], [-6.481, -3.774, 12.825], [-3.109, 2.165, 12.827], [-1.165, 4.252, 12.831], [-4.756, -0.267, 12.896], [-2.451, 6.924, 12.896], [-5.074, 4.001, 12.896], [-3.086, 4.492, 15.085], [-5.343, -2.228, 15.087], [-2.35, 0.405, 15.084], [-6.168, 1.793, 15.234], [-6.926, -0.442, 17.198], [-3.843, 2.227, 17.196], [-6.17, -4.43, 17.195], [-3.084, -1.776, 17.186], [-2.317, 0.444, 18.285], [-5.391, -2.213, 18.284], [-3.078, 4.447, 18.286], [-6.152, 1.787, 18.315], [-6.948, -0.422, 20.349], [-3.825, 2.235, 20.35], [-6.164, -4.431, 20.324], [-3.09, -1.792, 20.339]]}, "structure_relaxed_in_r2scan": {"lattice_angstrom": [[-1.538, 7.993, 0.0], [-6.153, -5.329, 0.0], [-0.002, 0.907, 37.755]], "species": ["Ge", "Ge", "Ge", "Ge", "Ge", "Ge", "Ge", "Ge", "Ca", "Ca", "Ca", "Ca", "Ca", "C", "C", "C", "C", "C", "C", "C", "Si", "Si", "Si", "Si", "Si", "Si", "Si", "C", "C", "C", "C", "C", "C", "C", "Si", "Si", "Si", "Si", "Si", "Si", "Si", "C", "C", "C", "C", "C", "C", "C", "Si", "Si", "Si", "Si", "Si", "Si", "Si", "C", "C", "C", "C", "C", "C", "C", "Si", "Si", "Si", "Si", "Si", "Si", "Si", "C", "C", "C", "C", "C", "C", "C", "Si", "Si", "Si", "Si", "Si", "Si", "Si", "C", "C", "C", "C", "C", "C", "C", "Si", "Si", "Si", "Si", "Si", "Si", "Si", "C", "C", "C", "C", "C", "C", "C", "Si", "Si", "Si", "Si", "Si", "Si", "Si", "C", "C", "C", "C", "C", "C", "C", "Si", "Si", "Si", "Si", "Si", "Si", "Si", "C", "C", "C", "C", "C", "C", "C", "Si", "Si", "Si", "Si", "Si", "Si", "Si", "Si", "Ge", "Ge", "Ge", "Ge", "Ge", "Ge", "Ca", "Ca", "Ca", "Ca", "Ge", "Ge", "Ge", "Ge", "Ge", "Ge", "Ge", "Ge", "Ca", "Ca", "Ca", "Ca"], "cartesian_positions_angstrom": [[-4.62, -0.889, -15.507], [-5.411, 3.095, -15.479], [-2.305, 5.811, -15.49], [-1.516, 1.754, -15.488], [-3.072, 3.554, -14.587], [-2.324, -0.424, -14.429], [-6.169, 0.865, -14.431], [-5.364, -3.108, -14.433], [-4.615, -0.883, -12.305], [-0.0, 0.0, -12.164], [-3.157, 5.425, -12.127], [-4.658, 2.552, -12.128], [-1.415, 2.69, -12.129], [-3.077, 3.554, -10.471], [-1.508, 0.914, -10.429], [-1.575, 6.232, -10.429], [-6.148, 3.515, -10.428], [-3.107, -1.762, -10.394], [-4.612, 0.857, -10.395], [-6.127, -1.756, -10.394], [-1.516, 4.467, -9.79], [-3.067, 1.746, -9.79], [-4.648, 4.45, -9.789], [-6.165, 1.728, -9.768], [-1.576, -0.852, -9.768], [-6.105, -3.536, -9.768], [-4.616, -0.887, -9.681], [-1.542, 4.444, -7.88], [-4.614, 4.435, -7.88], [-3.071, 1.781, -7.88], [-1.543, -0.88, -7.865], [-6.158, 1.769, -7.865], [-6.144, -3.551, -7.865], [-4.615, -0.889, -7.817], [-4.614, 2.661, -7.254], [-1.535, 2.667, -7.253], [-3.079, 5.33, -7.254], [-6.153, -5.328, -7.244], [-4.608, -2.673, -7.23], [-3.073, 0.01, -7.23], [-6.162, -0.0, -7.23], [-4.611, -2.667, -5.335], [-6.158, -0.0, -5.335], [-3.075, 0.004, -5.336], [-4.614, 2.663, -5.348], [0.0, -0.0, -5.342], [-1.536, 2.666, -5.347], [-3.078, 5.33, -5.348], [-6.153, -3.553, -4.724], [-1.541, 4.441, -4.724], [-4.615, -0.888, -4.723], [-6.153, 1.777, -4.724], [-1.537, -0.888, -4.724], [-3.075, 1.779, -4.724], [-4.613, 4.439, -4.724], [-6.153, -3.553, -2.831], [-1.538, 4.441, -2.831], [-4.615, -0.888, -2.831], [-6.153, 1.776, -2.831], [-1.538, -0.888, -2.831], [-3.077, 1.776, -2.831], [-4.615, 4.441, -2.831], [-1.538, 0.888, -2.204], [-3.077, 3.553, -2.204], [-6.153, -1.776, -2.204], [-1.538, 6.217, -2.204], [-3.077, -1.776, -2.204], [-4.615, 0.888, -2.204], [-6.153, 3.553, -2.204], [-1.538, 0.888, -0.317], [-3.077, 3.553, -0.317], [-6.153, -1.776, -0.317], [-1.538, 6.217, -0.317], [-3.077, -1.776, -0.317], [-4.615, 0.888, -0.317], [-6.153, 3.553, -0.317], [-4.615, -2.664, 0.314], [-6.153, 0.0, 0.314], [-3.077, 0.0, 0.314], [-4.615, 2.664, 0.314], [0.0, 0.0, 0.314], [-1.538, 2.664, 0.314], [-3.077, 5.329, 0.314], [-4.615, -2.664, 2.206], [-6.153, 0.0, 2.206], [-3.077, 0.0, 2.206], [-4.615, 2.664, 2.206], [0.0, 0.0, 2.206], [-1.538, 2.664, 2.206], [-3.077, 5.329, 2.206], [-1.538, 0.888, 2.831], [-3.077, 3.553, 2.831], [-6.153, -1.776, 2.831], [-1.538, 6.217, 2.831], [-3.077, -1.776, 2.831], [-4.615, 0.888, 2.831], [-6.153, 3.553, 2.831], [-1.534, 0.885, 4.727], [-3.08, 3.55, 4.727], [-6.154, -1.773, 4.727], [-1.541, 6.217, 4.722], [-3.077, -1.776, 4.721], [-4.612, 0.884, 4.721], [-6.151, 3.552, 4.723], [-6.148, -3.55, 5.345], [-1.545, 4.442, 5.345], [-4.61, -0.89, 5.35], [-6.152, 1.773, 5.338], [-1.542, -0.895, 5.351], [-3.074, 1.77, 5.344], [-4.616, 4.446, 5.35], [-6.153, 1.772, 7.224], [-3.074, 1.768, 7.236], [-6.146, -3.548, 7.237], [-4.604, -0.889, 7.25], [-1.548, 4.439, 7.239], [-1.545, -0.9, 7.251], [-4.618, 4.449, 7.25], [-4.61, 2.67, 7.842], [-0.008, -0.0, 7.839], [-6.152, -0.013, 7.845], [-1.538, 2.661, 7.855], [-3.068, -0.002, 7.896], [-4.616, -2.657, 7.896], [-3.082, 5.319, 7.904], [-4.61, 2.674, 9.718], [-0.008, -0.002, 9.712], [-6.149, -0.014, 9.727], [-1.538, 2.657, 9.74], [-3.048, 0.001, 9.836], [-4.628, -2.643, 9.836], [-3.083, 5.299, 9.857], [-6.153, 1.776, 10.246], [-6.179, -3.577, 10.383], [-3.08, 1.812, 10.388], [-1.501, 4.407, 10.4], [-4.615, -0.84, 10.452], [-1.488, -0.905, 10.452], [-4.661, 4.408, 10.469], [-6.15, 1.803, 12.496], [-6.408, -3.748, 12.786], [-3.139, 2.104, 12.813], [-1.185, 4.126, 12.844], [-4.726, -0.245, 12.908], [-2.487, 7.053, 12.893], [-5.142, 4.002, 12.917], [-3.109, 4.559, 15.035], [-5.298, -2.226, 15.069], [-2.34, 0.467, 15.095], [-6.135, 1.857, 15.238], [-6.914, -0.409, 17.2], [-3.838, 2.269, 17.218], [-6.158, -4.398, 17.221], [-3.071, -1.736, 17.202], [-2.309, 0.486, 18.294], [-5.378, -2.176, 18.289], [-3.066, 4.487, 18.283], [-6.15, 1.813, 18.325], [-6.935, -0.427, 20.361], [-3.843, 2.253, 20.363], [-6.155, -4.409, 20.348], [-3.072, -1.759, 20.356]]}}], "notes_on_the_results": {"notes": ["the search could add or remove atoms at the chemical potentials given, as if from a reservoir, and the interface energy includes what that gained; had the two crystals been their only source, with pure elements left over, the same cells would give 1.72 J/m², or less if those elements reacted in turn"]}, "run_times": ["structure search with the learned potential PET-MAD (162 atoms): 753 s on 16 vCPUs (Intel Xeon).", "r²SCAN relaxation in our DFT code (162 atoms): 401 s on 16 vCPUs (Intel Xeon).", "r²SCAN single point in our DFT code (162 atoms): 369 s on 16 vCPUs (AMD EPYC)."]}